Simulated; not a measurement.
{"formula": "NaCaP3O9", "space_group": "P-1", "property": "band gap", "method": {"name": "HSE06, without phonons or spin–orbit coupling, but for the values that name the coupling", "program": "dft"}, "notes": ["HSE06's band edges were sought on its k-mesh, at points where the ground state's bands lie at or near their edges, and where its own levels pointed to a narrower gap. So a place that symmetry doesn't fix is usually taken from those bands, and is only rough.", "Coordinates of k are in the reciprocal axes of the conventional cell."], "values": {"band_gap_eV": 7.53, "gap_type": "indirect", "valence_top_at": "near k = (0.09, −0.1, 0.35)", "conduction_bottom_at": "Γ", "least_direct_gap_eV": 7.6, "least_direct_gap_at": "Γ", "band_gap_with_spin_orbit_eV": 7.53}, "structure": {"cell": {"a": 6.734, "b": 6.943, "c": 7.633, "alpha": 83.57, "beta": 81.29, "gamma": 82.87}, "sites": [["Na", "2i", 0.0353, 0.1257, 0.1595], ["Ca", "2i", 0.4869, 0.7741, 0.863], ["P", "2i", 0.1157, 0.6147, 0.2198], ["P", "2i", 0.3106, 0.8351, 0.4477], ["P", "2i", 0.3329, 0.298, 0.7762], ["O", "2i", 0.1222, 0.3646, 0.7111], ["O", "2i", 0.1598, 0.7677, 0.0689], ["O", "2i", 0.1805, 0.4061, 0.1968], ["O", "2i", 0.191, 0.669, 0.3958], ["O", "2i", 0.2622, 0.8432, 0.6436], ["O", "2i", 0.2855, 0.0154, 0.3247], ["O", "2i", 0.328, 0.1167, 0.9043], ["O", "2i", 0.4191, 0.4573, 0.8448], ["O", "2i", 0.4569, 0.2563, 0.5859]], "relaxed_in": "r²SCAN", "starting_structure": "a calculated one from the Materials Project"}, "ground_state": {"method": "r²SCAN", "program": "dft", "energy_above_hull_meV_per_atom": 0, "band_gap_eV": 6.37, "magnetic_order": "none"}, "notes_on_the_results": {"notes": ["Spin–orbit coupling doesn't change the gap in r²SCAN on this structure, and so is taken not to change HSE06's."], "on_the_method": {"known_error": "In our tests on 19 crystals other than halides to which it gave over 6 eV, HSE06 missed the measured gap, mostly an edge of absorption, by 0.65 eV on average, and was usually too narrow."}}, "run_times": {"this_property": ["HSE06 single point with band energies (28 atoms, 16 k-points, bands at 1 k-point): 28 s on 16 vCPUs (AMD EPYC).", "r²SCAN+SOC single point with band energies (28 atoms, 36 k-points, with a search for the band edges over many further k-points): 32 s on 16 vCPUs (AMD EPYC).", "Together these used 16 vCPU-minutes.", "Of these, the runs added for a study of the band edges with spin–orbit coupling (methods run: r²SCAN+SOC) used 8.5 vCPU-minutes.", "A calculation may also rest on runs that weren't added for it."]}}